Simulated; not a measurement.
{"formula": "Ta2Cr3B4", "space_group": "P2_1/c", "property": "orbital make-up of the electronic states", "method": {"name": "r²SCAN, with Löwdin's projections of the states", "program": "our DFT code", "known_error": "In our tests on 61 crystals, our DFT code and VASP agreed within 0.05 eV on a centre and 1 point on a share nine times in ten, but another choice of orbitals often changes a share by 10 to 60% of itself, and typically moves a centre by 0.1 eV, or by 0.3 for an early metal's d and 0.7 for a metal's p."}, "notes": ["Our DFT code projects the states on free atoms' orbitals, made orthogonal by Löwdin's method, and our own script averages over energy, so counts and shares are approximate.", "A shell's centre is the mean energy of the middle 80% of its filled states, over all its element's atoms, and its marks are the means around their 10% and 90% points. Its count includes its share of the bonds, so a formally empty shell has one too.", "Energies are from the Fermi level, and states are counted down to −17 eV. A shell may have gaps between its marks, so its centre is a mean and needn't be a level. Weight in a distant band can pull a mark far out, and the centre too.", "Densities of states are of both spins, and are converged to about 5%, except beside narrow peaks and in dips. Those at the Fermi level are averaged over about 0.1 eV, so beside a steep edge they take in its tail.", "The rest of the states lies in shells that aren't named, such as most elements' outer s, or in no orbital, as between the atoms. Most metals' empty p shells aren't projected on, so their neighbours' counts and shares take in part of that weight.", "These states are calculated without spin–orbit coupling, which would split Ta 5d."], "structure": {"cell": {"a": 5.763, "b": 5.775, "c": 5.622, "beta": 108.16}, "sites": [["Ta", "4e", 0.3047, 0.1715, 0.4241], ["Cr", "2a", 0, 0, 0], ["Cr", "4e", 0.2489, 0.6798, 0.2512], ["B", "4e", 0.0006, 0.1145, 0.6167], ["B", "4e", 0.4261, 0.5351, 0.6231]], "relaxed_in": "r²SCAN", "starting_structure": "a calculated one from the Alexandria database"}, "values": {"filled_shells": {"Ta 5d": {"electrons_per_atom": 3.9, "centre_eV": -3.84, "lower_mark_eV": -8.0, "upper_mark_eV": -1.3}, "Cr 3d": {"electrons_per_atom": 5.1, "centre_eV": -2.81, "lower_mark_eV": -6.1, "upper_mark_eV": -0.7}, "B 2p": {"electrons_per_atom": 2.6, "centre_eV": -4.5, "lower_mark_eV": -8.1, "upper_mark_eV": -2.4}}, "states_at_the_fermi_level_per_eV_per_atom": 0.49, "mean_states_per_eV_per_atom_in_ranges_from_the_fermi_level": {"−1.5 to 0 eV": 0.32, "−0.3 to 0 eV": 0.43, "0 to 0.3 eV": 0.56, "0 to 1.5 eV": 0.74}, "shares_at_the_fermi_level_percent": {"Cr 3d": 75, "Ta 5d": 16, "B 2p": 7, "the rest": 2}, "states_at_the_fermi_level_per_eV_per_atom_of_its_element": {"Ta 5d": 0.34, "Cr 3d": 1.1, "B 2p": 0.072}}, "ground_state": {"method": "r²SCAN", "program": "our DFT code", "energy_above_hull_meV_per_atom": 0, "magnetic_order": "none"}, "notes_on_the_results": {"notes": ["Within 1.5 eV of the Fermi level the density of states, per eV and atom and averaged over about 0.1 eV, is highest (1.02) at +1.30 eV. Within 1.5 eV of the Fermi level it is lowest (0.19) at −0.65 eV."]}, "run_times": {"this_property": ["Our DFT code, r²SCAN single point with density of states (18 atoms, 294 k-points, 12×12×12 k-mesh for the density of states): 64 s on 16 vCPUs (AMD EPYC)."]}}